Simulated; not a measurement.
{"property": "binding energies and charge levels of a defect pair", "host": "monoclinic HfO₂", "formula": "HfO2", "space_group": "P2_1/c", "defect": "Ca on a site of Hf next to Ti on a site of Hf", "symbol": "Ca_Hf–Ti_Hf", "method": "The defects' values and the gaps are calculated by DFT, and not measured. The main ones are the hybrid HSE06's, with PBE0's and r²SCAN's beside them where those were obtained. The program is the DFT code, a plane-wave PAW code, at 420 eV, with one mean-value k-point in each supercell. In every functional the cell is held at r²SCAN's lattice, and the host's sites and the distances between them are r²SCAN's. At each charge r²SCAN relaxed many starts in the small cell (sites, bonds made or broken, spins and random moves), and the best of those in the main cell. HSE06 then relaxed the best few at the charges that might be stable, with further starts where a carrier might settle on one atom. PBE0, whose gap is wider, relaxed HSE06's lowest states again. Charged cells have Kumagai and Oba's correction (Phys. Rev. B 89, 195205), by our own code, with the static permittivity. Band edges are the perfect crystal's in the same functional, a hybrid's from a coarse mesh plus r²SCAN's change to a fine one, and they aren't shifted to the measured gap. As a check of the size, r²SCAN's lowest structures were relaxed again in the large cell. There is no spin–orbit coupling, dispersion term or vibrational energy. Each run's spin is collinear and fixed. Open shells with no net spin were tried only on dangling bonds in a covalent crystal, or where some moments had turned over by themselves. Holes on separate anions were mostly tried only with parallel spins, so their net spin is undecided.", "known_error": "Against 60 measured levels of pairs, most of them in Si and none a deep one in an oxide, this method's HSE06 missed by 0.09 eV on average and by at most 0.42, so close levels or spins may be in the wrong order, and 14 of the 60 came out metastable or at or beyond a band's edge. Against 18 measured binding energies HSE06 missed by 0.21 eV on average and by at most 0.74, nearly always binding too strongly. Other functionals' values weren't checked against measurements. Levels in wide-gap oxides and nitrides are probably less sure, since they move with the share of exact exchange. The large cell moved about 95% of r²SCAN's levels and bindings by 0.09 eV or less, though it tends to move a layered host's further. Searching 61 defects again, with three times the random moves, found a lower state in HSE06 for 5 of them, by 0.2 to 0.5 eV, and at 7 of 183 stable charges.", "definitions": "The two parts are nearest neighbours of their kinds of site, and an interstitial lies beside its partner or on an atom beside it. A binding energy is the separate parts' energy less the pair's, so it's positive where they attract. At a fixed charge the parts share it in the cheapest way that their counted states allow, which may leave a hole (h⁺) or an electron (e⁻) to the crystal. At a given Fermi level each has its own stable charge, and electrons come and go at that level. A neutral defect is the lowest of its neutral state and its charged ones with their carriers given to the crystal, at the band's edge or self-trapped. Each charge has the lowest sites, shape and spin that were found for it, so a level may join states on unlike sites. Levels are thermodynamic. Stable charges, structures and unlabelled values are HSE06's. A level at or just beyond an edge is of a localised state, and may lie inside the real gap, above all where HSE06's is too narrow. Another functional's values are for the same charges, from its own valence band, and may lie outside its own gap. They're left out where no such state was obtained in it, or its lowest isn't counted. A state isn't counted if a carrier has over 30% of its weight spread on the far half of the atoms, so shallow, hydrogen-like levels are missing, and such a donor or acceptor shows as charged across the gap. Nor is one in which the host breaks down at an extreme charge, by joining its anions with more holes than the parts bring or by further atoms leaving their sites, though most that have a milder charge's shape do count, as do most pairs with v_O at +2. Such states weren't searched in full. A state's energy is its cell's less the perfect cell's, with its electrons exchanged at the valence band's top and no reservoir for its atoms. Its nearest atoms are in Å from its middle. An atom's moment is the spin in its share of the cell, which can be a neighbour's dangling bond's. A small v is a vacancy.", "notes_with_values_in_HSE06_unless_they_name_another_method": ["Some of these results are doubtful; see the notes after them."], "band_gap_eV": {"HSE06": 5.69, "PBE0": 6.45, "r2SCAN": 4.59}, "binding_energies": {"at_fixed_charge": [{"reaction": "Ca_Hf(0) + Ti_Hf(+1) + h⁺ → Ca_Hf–Ti_Hf(+2)", "doubt": "Undecided, since in HSE06 it would move by -0.8 eV with the rearranged states that aren't counted.", "binding_eV": {"HSE06": 0.68}}, {"reaction": "Ca_Hf(0) + Ti_Hf(+1) → Ca_Hf–Ti_Hf(+1)", "binding_eV": {"HSE06": 0.53, "PBE0": 0.53}}, {"reaction": "Ca_Hf(0) + Ti_Hf(0) → Ca_Hf–Ti_Hf(0)", "binding_eV": {"HSE06": 0.45, "PBE0": 0.45, "r2SCAN": 0.42, "r2SCAN_in_the_large_cell": 0.42}}, {"reaction": "Ca_Hf(-2) + Ti_Hf(0) → Ca_Hf–Ti_Hf(-2)", "binding_eV": {"HSE06": 0.35, "PBE0": 0.35, "r2SCAN": 0.3, "r2SCAN_in_the_large_cell": 0.29}}, {"reaction": "Ca_Hf(-2) + Ti_Hf(-1) → Ca_Hf–Ti_Hf(-3)", "binding_eV": {"HSE06": -0.31, "PBE0": -0.31, "r2SCAN": -0.29, "r2SCAN_in_the_large_cell": -0.32}}], "by_fermi_level_in_HSE06": [{"fermi_level": "the host's own trapped hole's", "reaction": "Ca_Hf(0) + Ti_Hf(+1) → Ca_Hf–Ti_Hf(+2) + e⁻", "doubt": "Undecided, since in HSE06 it would move by -0.9 eV with the rearranged states that aren't counted.", "binding_eV": {"HSE06": 0.68}}, {"fermi_level": "mid-gap", "reaction": "Ca_Hf(-2) + Ti_Hf(0) → Ca_Hf–Ti_Hf(-2)", "binding_eV": {"HSE06": 0.35}}, {"fermi_level": "the conduction band's bottom", "reaction": "Ca_Hf(-2) + Ti_Hf(-2) → Ca_Hf–Ti_Hf(-3) + e⁻", "binding_eV": {"HSE06": -0.69}}], "between_neutral_defects_in_HSE06": {"binding_eV": {"HSE06": 0.45}, "with_their_carriers_in_the_crystal": []}, "further_apart_in_r2SCAN": {"charge": -2, "about": "Some pairings beyond nearest neighbours, on the nearest pair's kinds of site, each relaxed once at its spin, with no search. A negative energy means that it's bound more strongly.", "pairings": [{"sites_apart_Å": 4.54, "energy_above_the_nearest_pair_eV": {"r2SCAN": 0.26}}]}}, "stable_charges_in_HSE06": [2, 1, 0, -2, -3], "charge_transition_levels": [{"transition": "(+2/+1)", "above_valence_band_eV": {"HSE06": 0.25, "PBE0": 0.63}, "below_conduction_band_in_HSE06_eV": 5.44}, {"transition": "(+1/0)", "above_valence_band_eV": {"HSE06": 0.39, "PBE0": 0.77, "r2SCAN": -0.23, "r2SCAN_in_the_large_cell": -0.25}, "below_conduction_band_in_HSE06_eV": 5.29}, {"transition": "(0/-2)", "above_valence_band_eV": {"HSE06": 1.27, "PBE0": 1.65, "r2SCAN": 0.46, "r2SCAN_in_the_large_cell": 0.47}, "below_conduction_band_in_HSE06_eV": 4.42}, {"transition": "(-2/-3)", "above_valence_band_eV": {"HSE06": 4.39, "PBE0": 4.77, "r2SCAN": 3.93, "r2SCAN_in_the_large_cell": 3.94}, "below_conduction_band_in_HSE06_eV": 1.29}], "levels_of_metastable_charges_between": [{"transition": "(0/-1)", "above_valence_band_eV": {"HSE06": 1.5, "r2SCAN": 0.54}, "below_conduction_band_in_HSE06_eV": 4.19}, {"transition": "(-1/-2)", "above_valence_band_eV": {"HSE06": 1.04, "r2SCAN": 0.38}, "below_conduction_band_in_HSE06_eV": 4.65}], "parts_alone": {"Ca_Hf": {"stable_charges_in_HSE06": [0, -2], "charge_transition_levels": [{"transition": "(0/-2)", "above_valence_band_eV": {"HSE06": 1.22, "PBE0": 1.6, "r2SCAN": 0.4, "r2SCAN_in_the_large_cell": 0.41}, "below_conduction_band_in_HSE06_eV": 4.47}], "levels_of_metastable_charges_between": [{"transition": "(0/-1)", "above_valence_band_eV": {"HSE06": 1.55, "PBE0": 1.93, "r2SCAN": 0.52, "r2SCAN_in_the_large_cell": 0.55}, "below_conduction_band_in_HSE06_eV": 4.13}, {"transition": "(-1/-2)", "above_valence_band_eV": {"HSE06": 0.89, "PBE0": 1.27, "r2SCAN": 0.27, "r2SCAN_in_the_large_cell": 0.26}, "below_conduction_band_in_HSE06_eV": 4.8}]}, "Ti_Hf": {"stable_charges_in_HSE06": [1, 0, -1, -2], "charge_transition_levels": [{"transition": "(+1/0)", "above_valence_band_eV": {"HSE06": 0.31, "PBE0": 0.69}, "below_conduction_band_in_HSE06_eV": 5.38}, {"transition": "(0/-1)", "above_valence_band_eV": {"HSE06": 3.74, "PBE0": 4.12, "r2SCAN": 3.33, "r2SCAN_in_the_large_cell": 3.33}, "below_conduction_band_in_HSE06_eV": 1.95}, {"transition": "(-1/-2)", "above_valence_band_eV": {"HSE06": 5.31, "PBE0": 5.71, "r2SCAN": 4.45, "r2SCAN_in_the_large_cell": 4.45}, "below_conduction_band_in_HSE06_eV": 0.38}]}}, "states": [{"method": "HSE06", "charge": 2, "stable_for_fermi_levels_eV": [0.0, 0.25], "net_spin_μB": 2, "structure": "One Ca lies on a 7-fold site of Hf, with 6 O at 2.18 to 2.36 Å. One Ti lies 0.35 Å from a 7-fold site of Hf, with 7 O at 1.94 to 2.24 Å. Those two atoms are 3.59 Å apart. Of the host's other atoms, these have drawn together: O–O from 2.79 to 1.43 Å. Its largest moments, in μB, are 0.85 on O and 0.81 on O.", "energy_eV": {"HSE06": 27134.24}, "of_which_Kumagai_Oba_correction_eV": -0.2, "nearest_atoms": ["Ca 0.34 1.19 -1.30", "Ti -0.34 -1.19 1.30", "O -0.68 -2.56 -0.03", "O -1.14 -0.16 -0.13", "O 1.07 0.18 1.40", "O -1.06 -2.58 2.51", "O -1.54 -0.02 2.35", "O 1.50 -2.21 1.63", "O 2.29 2.08 -0.88", "O -0.33 2.64 -2.80", "O 0.94 -0.13 2.79", "O 1.62 -0.59 -1.87", "O -0.77 2.71 -0.03", "O -0.74 -0.05 -2.98"], "next_state_found": {"method": "HSE06", "higher_by_eV": {"HSE06": 0.08}, "net_spin_μB": 2, "structure": "One Ca lies on a 7-fold site of Hf, with 6 O at 2.18 to 2.30 Å. One Ti lies on a 7-fold site of Hf, with 7 O at 1.94 to 2.22 Å. Those two atoms are 3.61 Å apart. Of the host's other atoms, these have drawn together: O–O from 2.79 to 1.44 Å. Its largest moments, in μB, are 0.85 on O and 0.78 on O."}}, {"method": "HSE06", "charge": 1, "stable_for_fermi_levels_eV": [0.25, 0.39], "net_spin_μB": 1, "structure": "One Ca lies on a 7-fold site of Hf, with 6 O at 2.18 to 2.35 Å. One Ti lies on a 7-fold site of Hf, with 7 O at 1.94 to 2.22 Å. Those two atoms are 3.63 Å apart. Of the host's other atoms, these have drawn together: O–O from 2.79 to 1.44 Å. Its largest moments, in μB, are 0.83 on O.", "energy_eV": {"HSE06": 27134.491}, "of_which_Kumagai_Oba_correction_eV": -0.18, "nearest_atoms": ["Ca 0.25 1.23 -1.31", "Ti -0.25 -1.23 1.31", "O -0.72 -2.55 -0.03", "O 1.49 -2.12 1.59", "O -1.13 -2.54 2.51", "O 0.92 0.37 1.46", "O -1.18 -0.14 -0.13", "O -1.60 0.01 2.37", "O 2.19 2.12 -0.89", "O -0.42 2.70 -2.80", "O 0.87 -0.06 2.83", "O -0.84 2.75 -0.03", "O 1.52 -0.57 -1.86", "O -0.83 0.00 -2.99"]}, {"method": "HSE06", "charge": 0, "stable_for_fermi_levels_eV": [0.39, 1.27], "net_spin_μB": 0, "structure": "One O lies between the sites, with 1 O at 1.44 Å, 2 Hf at 2.24 to 2.47 Å and 1 Ca at 2.29 Å. One Ca lies on a 7-fold site of Hf, with 7 O at 2.19 to 2.36 Å. One Ti lies on a 7-fold site of Hf, with 6 O at 1.90 to 2.32 Å. A 3-fold site of O is empty, 1.40 Å from the O, 2.13 Å from the Ca and 2.33 Å from the Ti.", "energy_eV": {"HSE06": 27134.884}, "of_which_Kumagai_Oba_correction_eV": 0, "nearest_atoms": ["O 0.41 0.44 1.38", "Ca -0.66 -1.46 0.67", "Ti -0.28 0.84 -2.07", "O 0.35 -0.46 2.51", "O 1.29 1.70 -1.44", "O -1.56 -0.13 -1.04", "O 0.87 -0.62 -2.53", "O -0.85 2.22 -3.27", "Hf 2.25 1.26 0.41", "O -1.34 -0.22 -3.58", "O 1.28 -2.42 1.04", "O -1.40 -2.90 -0.81", "O -1.83 -2.97 1.97", "O -1.29 2.41 -0.69", "O -2.28 -0.15 1.78", "Hf -1.10 0.89 3.28", "O 1.13 2.88 0.96", "O 2.97 -0.23 1.72", "O 0.62 1.98 3.65", "O 3.27 -0.29 -0.87", "O -1.73 2.38 1.91"], "next_state_found": {"method": "HSE06", "higher_by_eV": {"HSE06": 0.1}, "net_spin_μB": 0, "structure": "One Ca lies on a 7-fold site of Hf, with 7 O at 2.18 to 2.41 Å. One Ti lies on a 7-fold site of Hf, with 7 O at 1.77 to 2.26 Å. Those two atoms are 3.35 Å apart. Of the host's other atoms, these have drawn together: O–O from 2.79 to 1.43 Å. Of the host's other atoms, these have drawn apart: Hf–O from 2.14 to 2.85 Å."}}, {"method": "HSE06", "charge": -1, "stable_for_fermi_levels_eV": null, "net_spin_μB": 1, "structure": "One Ca lies on a 7-fold site of Hf, with 7 O at 2.18 to 2.53 Å. One Ti lies on a 7-fold site of Hf, with 6 O at 1.84 to 2.15 Å. Those two atoms are 3.89 Å apart. Its largest moments, in μB, are 0.56 on O and 0.40 on O.", "energy_eV": {"HSE06": 27136.382}, "of_which_Kumagai_Oba_correction_eV": 0.349}, {"method": "HSE06", "charge": -2, "stable_for_fermi_levels_eV": [1.27, 4.39], "net_spin_μB": 0, "structure": "One Ca lies on a 7-fold site of Hf, with 7 O at 2.20 to 2.42 Å. One Ti lies on a 7-fold site of Hf, with 7 O at 1.76 to 2.59 Å. Those two atoms are 3.77 Å apart.", "energy_eV": {"HSE06": 27137.422}, "of_which_Kumagai_Oba_correction_eV": 0.877, "nearest_atoms": ["Ca -1.38 1.27 0.24", "Ti 1.38 -1.27 -0.24", "O 0.54 0.05 0.57", "O -0.18 -2.34 -0.48", "O 0.74 -0.62 -2.04", "O 2.11 -2.61 1.17", "O 2.99 -0.18 -1.11", "O -0.20 2.96 -0.51", "O -2.14 -0.24 -1.26", "O -0.59 2.01 2.25", "O 2.58 -2.83 -1.40", "O -2.60 -0.30 1.50", "O -3.07 2.52 1.32", "O -2.62 2.45 -1.46", "O 2.79 -0.10 1.59"], "next_state_found": {"method": "HSE06", "higher_by_eV": {"HSE06": 0.1}, "net_spin_μB": 0, "structure": "One Ca lies on a 7-fold site of Hf, with 7 O at 2.19 to 2.41 Å. One Ti lies on a 7-fold site of Hf, with 7 O at 1.79 to 2.41 Å. Those two atoms are 3.16 Å apart."}}, {"method": "HSE06", "charge": -3, "stable_for_fermi_levels_eV": [4.39, 5.69], "net_spin_μB": 1, "structure": "One Ti lies on a 7-fold site of Hf, with 7 O at 1.84 to 2.45 Å. One Ca lies on a 7-fold site of Hf, with 7 O at 2.19 to 2.39 Å. Those two atoms are 3.87 Å apart. Its largest moments, in μB, are 0.90 on Ti.", "energy_eV": {"HSE06": 27141.814}, "of_which_Kumagai_Oba_correction_eV": 1.606, "nearest_atoms": ["Ti -1.41 1.30 0.26", "Ca 1.41 -1.30 -0.26", "O 0.15 0.36 0.51", "O -0.34 2.88 -0.54", "O -0.71 2.06 2.11", "O -0.45 -2.40 -0.62", "O -3.05 2.45 1.16", "O -2.59 -0.26 1.37", "O -2.16 -0.15 -1.29", "O 2.15 -2.84 1.25", "O 0.65 -0.60 -2.33", "O 3.10 -0.08 -1.35", "O 2.61 -2.92 -1.51", "O 2.62 -0.15 1.44", "O -2.68 2.42 -1.51"], "next_state_found": {"method": "HSE06", "higher_by_eV": {"HSE06": 0.03}, "net_spin_μB": 1, "structure": "One Ca lies on a 7-fold site of Hf, with 7 O at 2.19 to 2.41 Å. One Ti lies on a 7-fold site of Hf, with 7 O at 2.04 to 2.36 Å. Those two atoms are 3.99 Å apart. Its largest moments, in μB, are 0.89 on Ti."}}, {"method": "HSE06", "charge": -4, "stable_for_fermi_levels_eV": null, "net_spin_μB": 2, "structure": "One Ca lies on a 7-fold site of Hf, with 7 O at 2.19 to 2.41 Å. One Ti lies on a 7-fold site of Hf, with 7 O at 2.15 to 2.30 Å. Those two atoms are 3.96 Å apart. Its largest moments, in μB, are 1.60 on Ti.", "energy_eV": {"HSE06": 27147.558}, "of_which_Kumagai_Oba_correction_eV": 2.5}, {"method": "HSE06", "charge": -6, "stable_for_fermi_levels_eV": null, "net_spin_μB": 0, "structure": "One Ca lies on a 7-fold site of Hf, with 7 O at 2.19 to 2.41 Å. One Ti lies 0.52 Å from a 7-fold site of Hf, with 7 O at 1.99 to 2.65 Å and 1 Hf at 2.72 Å. Those two atoms are 4.41 Å apart.", "energy_eV": {"HSE06": 27161.334}, "of_which_Kumagai_Oba_correction_eV": 4.567}], "search": {"charges_tried": [-6, -5, -4, -3, -2, -1, 0, 1, 2], "r2SCAN_relaxations_in_the_small_cell": 493, "r2SCAN_relaxations_in_the_main_cell": 61, "HSE06_relaxations": 50}, "host_crystal": {"lattice": "relaxed in r²SCAN", "primitive_cell_Å": ["5.1140 0.0000 -0.0063", "0.0000 5.1815 0.0000", "-0.8642 0.0000 5.2243"], "atoms_Å": ["Hf 0.8923 0.2168 1.5230", "Hf 3.3574 4.9648 3.6950", "Hf 3.7896 2.8075 1.0828", "Hf 0.4602 2.3740 4.1351", "O -0.1845 3.8465 2.7241", "O 4.4343 1.3350 2.4938", "O 4.0022 1.2557 5.1060", "O 0.2476 3.9258 0.1120", "O 1.6318 0.8613 3.4243", "O 2.6180 4.3202 1.7937", "O 2.1859 3.4521 4.4058", "O 2.0639 1.7294 0.8121"], "static_permittivity_in_r2SCAN_xx_yy_zz": [19.8, 18.3, 15.0], "supercells": {"small": {"atoms": 96, "nearest_image_Å": 10.6}, "main": {"atoms": 144, "nearest_image_Å": 12.4, "matrix": [[-1, 2, -1], [1, 2, 1], [2, -1, -1]], "k_point": [0.23, -0.23, -0.208]}, "large": {"atoms": 288, "nearest_image_Å": 15.9}}}, "notes_on_the_results": {"notes_with_values_in_HSE06_unless_they_name_another_method": ["Ca_Hf–Ti_Hf(+2) has more bonds between the host's anions than at -2, so its further holes may be held by the rearranged host as much as by the defect.", "Ca_Hf–Ti_Hf(+1) has more bonds between the host's anions than at -2, so its further holes may be held by the rearranged host as much as by the defect.", "Ca_Hf–Ti_Hf(0) has more of the host's atoms off their sites than at -2, so its further carriers may be held by the rearranged host as much as by the defect.", "Ca_Hf–Ti_Hf(+1) has a state in which atoms of the host have joined or left their sites to take the further holes, which isn't counted. It would lie under the less positive charges for a Fermi level below 0.69 eV. The state that is given lies 0.30 eV above it.", "Ca_Hf–Ti_Hf(+2) has a state in which atoms of the host have joined or left their sites to take the further holes, which isn't counted. It would lie under the less positive charges for a Fermi level below 0.31 eV. The state that is given lies 0.06 eV above it.", "Ca_Hf(0) has more of the host's atoms off their sites than at -2, so its further carriers may be held by the rearranged host as much as by the defect.", "Ca_Hf(+1) has a state in which atoms of the host have joined or left their sites to take the further holes, which isn't counted. It would lie under the less positive charges for a Fermi level below 0.74 eV.", "Ca_Hf(+2) has a state in which atoms of the host have joined or left their sites to take the further holes, which isn't counted. It would lie under the less positive charges for a Fermi level below 0.63 eV.", "In HSE06 the host traps a hole by itself, 0.10 eV from the band's edge, so a further one that a defect holds no more than 0.05 eV deeper isn't counted."]}, "run_times": ["search of many r²SCAN relaxations, four at a time, in the small cell, 12 runs (96 atoms): 1,681 to 4,832 s each on 16 vCPUs (AMD EPYC, Intel Xeon).", "r²SCAN relaxation, in the main cell, 63 runs: 79 to 939 s each on 8 vCPUs (AMD EPYC, Intel Xeon).", "HSE06 band edges, in the primitive cell (12 atoms): 17 s on 32 vCPUs (AMD EPYC).", "r²SCAN band edges, in the primitive cell, 2 runs (12 atoms): 8 to 42 s each on 32 vCPUs (AMD EPYC).", "HSE06 relaxation, in the main cell, 51 runs: 7 to 48 s each on one H100.", "r²SCAN relaxation, in the large cell: 94 s on 32 vCPUs (AMD EPYC).", "r²SCAN relaxation, in the large cell, 6 runs: 7 to 16 s each on one H100.", "PBE0 relaxation, in the main cell, 7 runs: 6 to 17 s each on one H100.", "PBE0 band edges, in the primitive cell (12 atoms): 15 s on 32 vCPUs (AMD EPYC)."]}